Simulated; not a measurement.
{"formula": "PrPS4", "space_group": "I4_1/acd", "property": "surface energy and band edges", "of": {"face": "(1 0 1)", "termination": "3 S, with 2 S at 0.18 Å beneath it as cut"}, "method": {"name": "r²SCAN on a slab, with HSE06 for the band edges that are marked so", "program": "our DFT code", "known_error": "In our tests on ten faces, ionisation energies were on average 0.4 eV off in HSE06 and 0.8 in r²SCAN, and up to 1.1 and 1.7 too low (MgO), and seven faces' affinities 0.3 and 0.4 eV off on average, and up to 0.9 and 1.2; the surface energy is untested."}, "notes": ["The band edges are the crystal's own, and leave out the face's states in the gap.", "The cut breaks 6.5 Pr–S (2.93 to 3.08 Å) bonds per nm², for the two new faces together.", "The band edges leave out the 4f levels of Pr, which may really lie in the gap and set the ionisation energy or the affinity.", "The slab is bare and stoichiometric. A learned potential (PET-OMat) chose its cut and starting positions, from which r²SCAN relaxed it, with its middle held. A reconstruction may have been missed.", "The remaining notes are on the crystal's structure and ground state.", "Pr is calculated as trivalent, with its 4f electrons held in the core, so their moment and levels are left out. Its PAW file is pslibrary's, regenerated with an added f projector that was set by agreement with VASP.", "The gap in r²SCAN is usually too narrow, but the 4f levels that are left out, above all Pr's and Tb's, can really lie inside a wide gap, and make the real one narrower still."], "caution": "The crystal's structure or ground state is in some doubt; see the notes after the results.", "structure": {"origin_choice": 2, "cell": {"a": 11.015, "c": 19.542}, "sites": [["Pr", "8a", 0, 0.25, 0.375], ["Pr", "8b", 0, 0.25, 0.125], ["P", "16e", 0.0374, 0, 0.25], ["S", "32g", 0.0671, 0.0017, 0.8362], ["S", "32g", 0.0936, 0.1131, 0.0017]], "relaxed_in": "r²SCAN", "starting_structure": "a measured one from the Crystallography Open Database", "slab": {"atoms": 144, "thickness_A": 28.8, "surface_cell": {"a": 11.02, "b": 12.5, "gamma": 116.2}}}, "values": {"surface_energy_J_per_m2": 0.31, "ionisation_energy_eV": 6.16, "electron_affinity_eV": 3.47, "ionisation_energy_hse06_eV": 6.57, "electron_affinity_hse06_eV": 3.24, "gap_at_face_eV": 2.58, "filled_surface_states_above_valence_top_eV": 0.1, "tensile_surface_stress_averaged_over_directions_N_per_m": -0.1, "outer_atoms_move_out_from_slab_middle_A": {"S": {"least": -0.13, "greatest": 0.05}}}, "ground_state": {"method": "r²SCAN", "program": "our DFT code", "energy_above_hull_meV_per_atom": 0, "magnetic_order_without_4f_moments": "none"}, "notes_on_the_results": {"notes": ["The remaining notes are on the crystal's structure and ground state.", "Learned potentials relaxed some other structures of this formula and put them higher, and DFT didn't calculate them, so one may still be lower."]}, "run_times": {"this_property": ["The learned potential PET-OMat, first guess at the structure, which DFT may not use (48 atoms): 8 s on 4 vCPUs (Intel Xeon).", "The learned potential PET-OMat, screening and relaxations of candidate slabs, 5 runs: from 12 s (at most 128 atoms) to 6.7 min (at most 200 atoms, 6 faces) on 16 vCPUs, summing to 19 min.", "Our DFT code, r²SCAN relaxation in a fixed cell, 6 runs (cell with vacuum): from 53 s (96 atoms, 4 k-points, 5 steps) to 4.7 min (240 atoms, 2 k-points, 6 steps) on 16 vCPUs (AMD EPYC), summing to 14 min.", "Our DFT code, r²SCAN single point, 10 runs: from 18 s (48 atoms, 14 k-points) to 2.0 min (240 atoms, 2 k-points, cell with vacuum) on 16 vCPUs (AMD EPYC), summing to 11 min.", "Our DFT code, r²SCAN single point, 2 runs (48 atoms): 17 s (12 k-points) and 38 s (16 k-points) on 4 vCPUs (AMD EPYC).", "Our DFT code, r²SCAN single point with band energies, 3 runs (cell with vacuum): from 3.0 min (144 atoms, 4 k-points, bands at 14 k-points) to 7.9 min (240 atoms, 2 k-points, bands at 10 k-points) on 16 vCPUs (AMD EPYC), summing to 17 min.", "Our DFT code, r²SCAN single point with band energies (48 atoms, 2×2×2 k-mesh, bands at 1 k-point): 24 s on 4 vCPUs (AMD EPYC).", "Our DFT code, HSE06 single point with band energies (48 atoms, 9 k-points, bands at 3 k-points): 6.1 min on 32 vCPUs (AMD EPYC).", "Our DFT code, HSE06 single point, 2 runs (cell with vacuum): 42 min (144 atoms, 1 k-point) and 50 min (96 atoms, 2 k-points) on 32 vCPUs (AMD EPYC).", "Together these used 69 vCPU-hours.", "These runs were for 3 cuts of its faces together."]}}